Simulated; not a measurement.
{"series": "The step along [1-10] on RuAl(110)", "what_changes": "the terraces' width", "about": "These values are gathered from the members' own records, and the series may have further members that aren't given here. A pair of members is compared in the methods that have both. The methods disagree on it if two put it in opposite orders, each by more than any stated margin, and it's otherwise too close to tell if one is within that margin. Signs are counted likewise. A percentage is null where the mean size is within the margin. Agreement between methods doesn't show that they're right.", "quantities": [{"quantity": "the step's energy, in meV/Å, with its lowest ending and the chemical potentials midway", "methods_and_checks": ["Single points in VASP on PBEsol's structures, each stretched to the method's own bulk lattice, at 0 K and with no reconstruction. The slabs are about 18 Å thick, with 0.3 eV of smearing. The method missed our check against 13 measured step energies: r²SCAN+rVV10 was within 20% on Cu, Ag, Pt and Pb, but far off on TiN(111) and Nb(110). Its dipoles were 28% and 76% under two measured ones."], "members": [{"member": "6.0 Å, on (2 2 -1)", "r²SCAN+rVV10": 57.9, "PBEsol": 45.2, "RPBE": 47.2, "LDA": 35.8}, {"member": "8.9 Å, on (3 3 -1)", "note": "Of the first ending: A numerical check moves PBEsol's 160 meV by 34 meV, so the values may be off by about as much.", "r²SCAN+rVV10": 50.0, "PBEsol": 38.0, "RPBE": 40.4, "LDA": 28.5}, {"member": "11.9 Å, on (4 4 -1)", "note": "Of the first ending: A numerical check moves PBEsol's 160 meV by 47 meV, so the values may be off by about as much.", "r²SCAN+rVV10": 50.6, "PBEsol": 38.0, "RPBE": 40.4, "LDA": 28.5}, {"member": "14.9 Å, on (5 5 -1)", "note": "Of the first ending: A numerical check moves PBEsol's 160 meV by 61 meV, so the values may be off by about as much.", "r²SCAN+rVV10": 52.5, "PBEsol": 38.1, "RPBE": 41.3, "LDA": 28.4}], "agreement": {"margin": 3.0, "all methods": {"on_each_member's_sign": {"agree": 4, "disagree": 0}, "on_each_pair's_order": {"agree": 3, "disagree": 0, "too_close_to_tell": 3}}, "PBEsol against r²SCAN+rVV10": {"on_each_member's_sign": {"agree": 4, "disagree": 0}, "on_each_pair's_order": {"agree": 3, "disagree": 0, "too_close_to_tell": 3}, "mean_difference": -12.9, "mean_absolute_difference_as_percent_of_the_mean_size": 24.5, "mean_absolute_difference_in_changes_between_members_as_percent_of_their_mean_size": 28.5}, "RPBE against r²SCAN+rVV10": {"on_each_member's_sign": {"agree": 4, "disagree": 0}, "on_each_pair's_order": {"agree": 3, "disagree": 0, "too_close_to_tell": 3}, "mean_difference": -10.4, "mean_absolute_difference_as_percent_of_the_mean_size": 19.8, "mean_absolute_difference_in_changes_between_members_as_percent_of_their_mean_size": 20.7}, "LDA against r²SCAN+rVV10": {"on_each_member's_sign": {"agree": 4, "disagree": 0}, "on_each_pair's_order": {"agree": 3, "disagree": 0, "too_close_to_tell": 3}, "mean_difference": -22.5, "mean_absolute_difference_as_percent_of_the_mean_size": 42.6, "mean_absolute_difference_in_changes_between_members_as_percent_of_their_mean_size": 30.5}}}, {"quantity": "the step's dipole, in debye for each period, with its lowest ending and the chemical potentials midway", "methods_and_checks": ["Single points in VASP on PBEsol's structures, each stretched to the method's own bulk lattice, at 0 K and with no reconstruction. The slabs are about 18 Å thick, with 0.3 eV of smearing. The method missed our check against 13 measured step energies: r²SCAN+rVV10 was within 20% on Cu, Ag, Pt and Pb, but far off on TiN(111) and Nb(110). Its dipoles were 28% and 76% under two measured ones."], "members": [{"member": "6.0 Å, on (2 2 -1)", "r²SCAN+rVV10": 0.09, "PBEsol": 0.107, "RPBE": 0.08, "LDA": 0.121}, {"member": "8.9 Å, on (3 3 -1)", "note": "Of the first ending: A numerical check moves PBEsol's 160 meV by 34 meV, so the values may be off by about as much.", "r²SCAN+rVV10": 0.085, "PBEsol": 0.102, "RPBE": 0.075, "LDA": 0.116}, {"member": "11.9 Å, on (4 4 -1)", "note": "Of the first ending: A numerical check moves PBEsol's 160 meV by 47 meV, so the values may be off by about as much.", "r²SCAN+rVV10": 0.085, "PBEsol": 0.099, "RPBE": 0.073, "LDA": 0.113}, {"member": "14.9 Å, on (5 5 -1)", "note": "Of the first ending: A numerical check moves PBEsol's 160 meV by 61 meV, so the values may be off by about as much.", "r²SCAN+rVV10": 0.082, "PBEsol": 0.097, "RPBE": 0.07, "LDA": 0.111}], "agreement": {"margin": 0.02, "all methods": {"on_each_member's_sign": {"agree": 4, "disagree": 0}, "on_each_pair's_order": {"agree": 0, "disagree": 0, "too_close_to_tell": 6}}, "PBEsol against r²SCAN+rVV10": {"on_each_member's_sign": {"agree": 4, "disagree": 0}, "on_each_pair's_order": {"agree": 0, "disagree": 0, "too_close_to_tell": 6}, "mean_difference": 0.0157, "mean_absolute_difference_as_percent_of_the_mean_size": 18.4, "mean_absolute_difference_in_changes_between_members_as_percent_of_their_mean_size": null}, "RPBE against r²SCAN+rVV10": {"on_each_member's_sign": {"agree": 4, "disagree": 0}, "on_each_pair's_order": {"agree": 0, "disagree": 0, "too_close_to_tell": 6}, "mean_difference": -0.011, "mean_absolute_difference_as_percent_of_the_mean_size": 12.9, "mean_absolute_difference_in_changes_between_members_as_percent_of_their_mean_size": null}, "LDA against r²SCAN+rVV10": {"on_each_member's_sign": {"agree": 4, "disagree": 0}, "on_each_pair's_order": {"agree": 0, "disagree": 0, "too_close_to_tell": 6}, "mean_difference": 0.0297, "mean_absolute_difference_as_percent_of_the_mean_size": 34.8, "mean_absolute_difference_in_changes_between_members_as_percent_of_their_mean_size": null}}}]}